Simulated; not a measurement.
{"formula": "CsMn3O6", "space_group": "C2", "property": "effective masses", "method": {"name": "r²SCAN+U without spin–orbit coupling or phonons, as the bare bands' conductivity masses, averaged over each edge's carriers at 300 K", "program": "The DFT code and BoltzTraP2 26.3.1"}, "notes": ["A carrier's mass is the harmonic mean over directions.", "The distance to the next band is the least at one k-point, among the states within 0.1 eV of the edge.", "The moments are held in their order, which a real crystal may have lost at 300 K. Another order, even of nearly the same energy, can halve or double a heavy mass.", "Values are capped at 50 mₑ. A heavier mass is only rough, and the interpolation's noise can make it far too light.", "These masses can depend strongly on the U, and with the same U two codes differed by a quarter in one of our tests. Real carriers in such a crystal may hop as small polarons, which are left out.", "The remaining notes are on the crystal's structure and ground state.", "In our tests on oxides, the gap in r²SCAN with a U missed measured ones by 0.5 eV on average, and was about as often too wide as too narrow.", "r²SCAN+U can choose the wrong magnetic order, or give one to a crystal that really has none."], "caution": "Some of these results are doubtful; see the notes after them.", "values": {"electron_mass_mₑ": 2.8, "electron_masses_by_direction_mₑ": {"along b": 1.7, "along a": 2.2, "normal to the ab plane": 35}, "electron_density_of_states_mass_mₑ": 3.4, "effective_density_of_conduction_states_at_300_K_per_cm3": 1.6e+20, "distance_to_the_next_conduction_band_of_its_spin_eV": 0.16, "hole_mass_mₑ": 24, "hole_masses_by_direction_mₑ": {"along b": 13, "along a": 21, "normal to the ab plane": "over 50"}, "hole_density_of_states_mass_mₑ": 23, "effective_density_of_valence_states_at_300_K_per_cm3": 2.7e+21, "distance_to_the_next_valence_band_of_its_spin_eV": 1.54}, "structure": {"cell": {"a": 5.131, "b": 8.567, "c": 7.266, "beta": 102.57}, "sites": [["Cs", "2a", 0, 0, 0], ["Mn", "2b", 0, 0.1693, 0.5], ["Mn", "2b", 0, 0.5039, 0.5], ["Mn", "2b", 0, 0.8331, 0.5], ["O", "4c", 0.1765, 0.6686, 0.6478], ["O", "4c", 0.2141, 0.3374, 0.6342], ["O", "4c", 0.2135, 1, 0.6337]], "relaxed_in": "r²SCAN+U (U = 1.7 eV on Mn)", "starting_structure": "a guess, made by putting other elements into another crystal's structure, and relaxing or resizing it with learned potentials"}, "ground_state": {"method": "r²SCAN+U", "program": "dft", "energy_above_hull_meV_per_atom": 0, "magnetic_order": "antiferromagnetic"}, "notes_on_the_results": {"notes": ["Holes: 13.1 mₑ along b, 21.2 along a and 540 normal to the ab plane, with a harmonic mean of 23.9. Their density-of-states mass, with all bands and valleys, is 22.8 mₑ. At the edge's own wavevector, the next band of its spin lies 1.64 eV lower. Among the states within 0.1 eV of the edge, that vertical distance falls to about 1.54 eV.", "The gap of these bands, 1.25 eV, is well under HSE06's, 2.55, but HSE06 can overstate the gaps of such compounds, so either may be the nearer.", "The magnetic cell is twice as large as the crystal's primitive cell. That folds the bands, so the next band can be the same one, brought from another wavevector."], "on_the_method": {"known_error": "We have no test on magnets or on bands as narrow as its holes', whose masses depend strongly on the functional and the U, and whose real carriers often hop as small polarons."}}, "run_times": {"this_property": ["r²SCAN+U single point with band energies, 6 runs (20 atoms, 120 k-points, spin-polarised): from 28 s (bands at 52 k-points) to 4.1 min (bands at 320 k-points) on 16 vCPUs, summing to 12 min.", "BoltzTraP2, band interpolation and Boltzmann transport (20 atoms, 10 bands, 444 irreducible k-points): 6 s on 4 vCPUs (AMD EPYC).", "Together these used 3.1 vCPU-hours."]}}